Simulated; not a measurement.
{"material": "amorphous SiO₂/largely crystalline HfO₂ with an oxide layer of 75% B and 25% Ga", "family": "dipole layers between amorphous silica and largely crystalline hafnia", "design": {"dopant": "B", "codopant": "Ga", "share": 25}, "added_cations_1e14_per_cm2": {"B": 5.44, "Ga": 1.81}, "method": "Learned potentials made this structure. NEP89 quenched the two films, and PET-MAD relaxed them, and then, with every mass set to 25 u, melted the middle of the stack at 5000 K, held it at 3200 K for 4.5 ps, cooled it to 1400 K in 9 ps and then to 100 K, and relaxed it. r²SCAN at 500 eV (PAW, Γ point, dipole correction) then relaxed it for up to 12 steps, towards 0.12 eV/Å. Atoms tagged 0 stayed where the potentials put them, and those tagged 2 moved as one body. The undoped stacks' and crystalline oxides' values were calculated beforehand in the DFT code, with the same PAW files. A threshold shift is the vacuum step of a blank, which is the same stack with a layer of HfO₂, less this stack's.", "check_against_measurements": "This method missed its check: for six elements, differences between mean shifts were 0.32 V off, where 0.25 was allowed and predicting no change gives 0.44. That supports a large change's direction, and not its size. The other quantities are unchecked. No measured shift was compared for B. No measured shift was compared for Ga.", "limits": "There is no silicon channel, gate metal or fixed charge, and the layer was put at the interface by hand. The potentials have no explicit long-range electrostatics. PET-MAD's energies favour large dipoles more than r²SCAN's do, so it probably exaggerates differences between layers. The slab's free faces can set its gap. The melt's height is fixed by an assumed volume for each oxide, which the added thickness mostly repeats.", "note": "This is one small glass. Its step scatters from glass to glass by 0.6 to 1.2 V, depending on the layer, so only the mean of many is a prediction. A state's shares are as the DFT code divides it among the atoms, and another division would give other shares.", "zero_of_the_shifts": "The blank only adds HfO₂ to HfO₂, which should shift nothing, yet its vacuum step lies 0.26 ± 0.05 V from that of the stack with no layer, for an unknown cause. So the zero of these shifts is unsure by about that much, and those from the blank were mostly more negative than the measured ones.", "threshold_shift_of_all_cells_V": {"mean": 0.026, "standard_error": 0.08, "cells": 128, "mean_from_the_stack_with_no_layer": 0.29}, "r2SCAN": {"vacuum_step_hafnia_less_silica_eV": -3.711, "slab_gap_eV": 1.92, "highest_filled_state_shares": {"O": 0.94, "Si": 0.06, "Hf": 0.0, "B": 0.0, "Ga": 0.0}, "lowest_empty_state_shares": {"O": 0.4, "Si": 0.0, "Hf": 0.6, "B": 0.0, "Ga": 0.0}, "threshold_shift_V": 2.015, "largest_force_left_eV_per_angstrom": 0.112, "dopants": {"B": {"effective_coordination_number": 2.98, "oxygen_bond_angstrom": 1.372, "share_of_its_oxygens_on_Si": 0.41, "share_of_its_oxygens_on_Hf": 0.47}, "Ga": {"effective_coordination_number": 4.4, "oxygen_bond_angstrom": 1.902, "share_of_its_oxygens_on_Si": 0.22, "share_of_its_oxygens_on_Hf": 0.89}}, "Si_O_Si_bridges": 43, "oxygens_on_one_Si": 11, "O_O_bonds": 0}, "structure_from_the_learned_potentials": {"cell_angstrom": [10.5, 10.5, 29.0], "elements": "O O O O O Si Si O O O O O O O Si O O Si O O O Si Si Si Si O O Si O O O Si O Si O O O O O O O Si O O O Si O Si O O Si Si O O Si O Si O O Si Si O O O Si O Si O O Si O Si O O O O Hf Hf O Hf Hf O O O O O O O O Hf O O Hf Hf O Hf O Hf Hf O O O Hf O Hf Hf O Hf O Hf O O O O Hf O Hf Hf O Hf O Hf O Hf O O O O O O O O O O O O O O O Hf Hf Hf O O O O B O Ga O B O O O O B B O Ga O O B B O", "tags": "00010000110000011110000101110100111110010010011010111110110100111001111021121221221111122221212221111121122211212212122211121112221211222121211211111111111111111111", "positions_angstrom": [[8.595, 2.858, 5.394], [7.49, 2.323, 7.704], [4.572, 2.184, 7.989], [4.379, 7.741, 11.817], [8.938, 7.068, 8.646], [7.246, 3.088, 6.295], [4.482, 1.883, 6.399], [7.182, 4.684, 6.578], [6.332, 0.162, 14.489], [2.989, 1.221, 9.599], [0.291, 10.341, 8.059], [3.583, 8.041, 5.942], [9.866, 8.601, 6.352], [5.073, 6.066, 6.506], [10.054, 2.414, 5.996], [10.192, 4.274, 11.824], [2.273, 6.561, 13.127], [3.947, 2.556, 9.441], [3.903, 1.595, 15.584], [5.875, 2.416, 5.715], [7.478, 7.368, 6.544], [3.532, 6.531, 6.546], [8.811, 2.454, 8.626], [5.507, 8.667, 11.119], [6.568, 6.095, 7.081], [8.88, 3.72, 9.595], [2.061, 9.686, 10.659], [4.545, 2.833, 14.732], [2.935, 6.519, 8.067], [2.622, 6.266, 10.446], [10.207, 0.818, 5.658], [3.209, 9.513, 6.53], [3.578, 4.13, 14.933], [0.874, 7.316, 13.456], [0.63, 8.428, 12.385], [0.368, 0.444, 12.535], [8.963, 1.135, 9.537], [2.65, 5.409, 5.732], [6.499, 6.269, 8.702], [5.135, 2.311, 10.543], [4.184, 0.282, 6.154], [2.167, 3.931, 6.274], [0.617, 5.265, 9.501], [8.343, 9.506, 8.171], [10.048, 2.59, 7.606], [7.69, 6.787, 9.701], [3.418, 4.055, 9.717], [9.527, 10.202, 9.068], [8.587, 5.913, 10.728], [0.786, 3.398, 5.57], [3.364, 6.458, 11.822], [0.669, 9.714, 11.461], [9.961, 9.468, 10.416], [4.699, 9.658, 10.12], [9.888, 4.77, 13.305], [2.064, 4.099, 7.908], [3.221, 10.109, 9.583], [4.615, 2.425, 13.184], [1.741, 9.798, 5.934], [9.806, 4.848, 10.314], [8.673, 8.107, 7.376], [3.147, 9.31, 8.132], [10.048, 6.37, 13.463], [6.236, 9.548, 12.245], [7.048, 0.171, 13.017], [3.262, 2.797, 5.869], [2.335, 5.307, 8.979], [6.812, 7.891, 10.505], [6.935, 1.602, 12.316], [5.722, 2.617, 11.984], [8.645, 10.358, 13.102], [0.245, 10.005, 6.468], [4.052, 2.682, 23.539], [5.309, 2.709, 19.942], [7.726, 9.268, 15.744], [1.61, 2.682, 23.6], [9.336, 0.872, 19.47], [2.76, 4.431, 23.174], [9.26, 7.931, 21.585], [9.147, 10.396, 16.446], [0.171, 6.18, 22.075], [9.301, 9.686, 23.536], [5.181, 4.429, 17.875], [2.288, 4.464, 17.852], [5.965, 3.247, 15.415], [2.756, 5.992, 19.831], [0.016, 0.965, 17.798], [9.3, 2.686, 23.538], [6.859, 2.683, 23.593], [2.759, 0.931, 23.173], [6.54, 0.934, 21.774], [8.047, 2.351, 19.101], [8.006, 4.433, 23.167], [3.892, 4.365, 19.44], [1.61, 9.68, 23.598], [0.173, 2.683, 22.069], [9.262, 0.939, 21.582], [1.334, 2.467, 18.139], [4.185, 1.116, 19.468], [7.838, 7.394, 18.903], [5.202, 6.245, 19.914], [0.054, 2.629, 19.917], [2.759, 7.93, 23.175], [2.768, 2.623, 19.62], [1.92, 4.537, 15.777], [5.421, 6.184, 22.065], [6.535, 4.434, 21.776], [8.006, 7.932, 23.167], [10.228, 8.399, 16.998], [6.732, 3.029, 17.624], [4.012, 0.934, 21.588], [1.04, 6.391, 16.617], [6.859, 6.184, 23.591], [4.052, 9.686, 23.545], [9.59, 8.17, 19.028], [4.011, 7.937, 21.588], [3.744, 7.871, 19.468], [8.009, 0.934, 23.165], [1.288, 0.932, 21.784], [0.175, 9.681, 22.069], [10.331, 6.117, 19.502], [9.255, 4.224, 19.413], [2.974, 0.995, 17.712], [5.422, 2.683, 22.066], [5.375, 8.859, 15.719], [1.246, 2.722, 16.141], [8.508, 9.921, 18.35], [1.286, 4.434, 21.788], [1.612, 6.181, 23.606], [4.055, 6.184, 23.542], [10.436, 9.692, 20.026], [6.86, 9.684, 23.593], [4.693, 9.692, 19.838], [6.11, 5.827, 13.728], [9.257, 4.439, 21.583], [4.008, 4.437, 21.585], [9.301, 6.182, 23.547], [9.918, 1.04, 14.727], [1.288, 7.927, 21.786], [6.417, 6.217, 18.277], [5.421, 9.684, 22.07], [9.531, 3.051, 15.757], [5.242, 1.446, 17.6], [6.537, 7.934, 21.776], [1.946, 8.063, 18.695], [0.451, 4.212, 14.428], [5.609, 5.111, 12.686], [8.179, 1.712, 16.523], [1.476, 6.23, 18.516], [6.336, 6.679, 16.278], [5.474, 7.726, 16.468], [4.786, 7.624, 17.693], [0.871, 8.044, 14.936], [6.372, 4.089, 12.159], [7.434, 4.657, 18.98], [4.043, 1.314, 16.881], [6.475, 9.578, 15.307], [8.594, 4.098, 14.076], [6.967, 4.825, 14.942], [4.34, 5.236, 12.226], [10.142, 3.803, 17.645], [9.823, 0.482, 13.432], [0.546, 7.626, 16.19], [7.922, 4.337, 16.475]]}, "structure_after_r2SCAN": {"cell_angstrom": [10.5, 10.5, 29.0], "elements": "O O O O O Si Si O O O O O O O Si O O Si O O O Si Si Si Si O O Si O O O Si O Si O O O O O O O Si O O O Si O Si O O Si Si O O Si O Si O O Si Si O O O Si O Si O O Si O Si O O O O Hf Hf O Hf Hf O O O O O O O O Hf O O Hf Hf O Hf O Hf Hf O O O Hf O Hf Hf O Hf O Hf O O O O Hf O Hf Hf O Hf O Hf O Hf O O O O O O O O O O O O O O O Hf Hf Hf O O O O B O Ga O B O O O O B B O Ga O O B B O", "tags": "00010000110000011110000101110100111110010010011010111110110100111001111021121221221111122221212221111121122211212212122211121112221211222121211211111111111111111111", "positions_angstrom": [[8.595, 2.858, 5.394], [7.49, 2.323, 7.704], [4.572, 2.184, 7.989], [4.495, 7.706, 11.854], [8.938, 7.068, 8.646], [7.246, 3.088, 6.295], [4.482, 1.883, 6.399], [7.182, 4.684, 6.578], [6.763, 0.046, 14.467], [3.104, 1.149, 9.706], [0.291, 10.341, 8.059], [3.583, 8.041, 5.942], [9.866, 8.601, 6.352], [5.073, 6.066, 6.506], [10.054, 2.414, 5.996], [10.381, 4.202, 11.706], [2.478, 6.412, 13.142], [3.999, 2.521, 9.459], [4.34, 1.269, 15.493], [5.875, 2.416, 5.715], [7.478, 7.368, 6.544], [3.532, 6.531, 6.546], [8.811, 2.454, 8.626], [5.605, 8.63, 11.121], [6.568, 6.095, 7.081], [8.912, 3.732, 9.578], [2.186, 9.48, 10.605], [4.971, 2.504, 14.638], [2.935, 6.519, 8.067], [2.739, 6.204, 10.479], [10.207, 0.818, 5.658], [3.209, 9.513, 6.53], [4.047, 3.827, 14.893], [1.056, 7.149, 13.398], [0.694, 8.173, 12.271], [0.654, 0.215, 12.474], [8.969, 1.134, 9.55], [2.65, 5.409, 5.732], [6.499, 6.269, 8.702], [5.304, 2.311, 10.452], [4.184, 0.282, 6.154], [2.167, 3.931, 6.274], [0.654, 5.354, 9.476], [8.343, 9.506, 8.171], [10.048, 2.59, 7.606], [7.722, 6.741, 9.695], [3.397, 3.977, 9.756], [9.527, 10.202, 9.068], [8.643, 5.884, 10.73], [0.786, 3.398, 5.57], [3.553, 6.374, 11.808], [0.792, 9.494, 11.363], [10.02, 9.418, 10.38], [4.806, 9.588, 10.096], [10.219, 4.544, 13.236], [2.064, 4.099, 7.908], [3.32, 10.043, 9.582], [4.888, 2.148, 13.082], [1.741, 9.798, 5.934], [9.862, 4.85, 10.265], [8.673, 8.107, 7.376], [3.147, 9.31, 8.132], [10.296, 6.126, 13.55], [6.345, 9.526, 12.238], [7.308, 0.085, 12.917], [3.262, 2.797, 5.869], [2.335, 5.307, 8.979], [6.899, 7.841, 10.542], [7.206, 1.5, 12.178], [5.955, 2.484, 11.874], [8.898, 10.253, 12.962], [0.245, 10.005, 6.468], [4.735, 2.33, 23.396], [5.956, 2.342, 19.77], [8.269, 9.101, 15.559], [2.293, 2.329, 23.457], [9.973, 0.54, 19.339], [3.443, 4.078, 23.031], [9.943, 7.578, 21.442], [9.723, 10.047, 16.369], [0.854, 5.828, 21.932], [9.984, 9.333, 23.393], [5.755, 4.101, 17.728], [2.811, 4.184, 17.68], [6.428, 2.85, 15.258], [3.361, 5.658, 19.703], [0.617, 0.636, 17.659], [9.983, 2.333, 23.395], [7.542, 2.33, 23.45], [3.442, 0.578, 23.03], [7.223, 0.581, 21.632], [8.67, 2.031, 19.097], [8.689, 4.08, 23.024], [4.491, 4.05, 19.294], [2.293, 9.327, 23.455], [0.856, 2.33, 21.926], [9.945, 0.587, 21.439], [1.919, 2.16, 17.956], [4.784, 0.765, 19.32], [8.369, 7.03, 18.881], [5.837, 5.878, 19.77], [0.715, 2.304, 19.769], [3.442, 7.577, 23.032], [3.394, 2.311, 19.443], [2.353, 4.279, 15.585], [6.104, 5.831, 21.922], [7.218, 4.081, 21.633], [8.689, 7.579, 23.024], [10.715, 8.062, 17.031], [7.301, 2.635, 17.605], [4.695, 0.581, 21.445], [1.558, 6.15, 16.444], [7.542, 5.831, 23.448], [4.736, 9.333, 23.402], [10.104, 7.812, 19.033], [4.694, 7.584, 21.445], [4.409, 7.52, 19.329], [8.692, 0.581, 23.022], [1.971, 0.579, 21.641], [0.858, 9.328, 21.926], [10.961, 5.803, 19.38], [9.85, 3.881, 19.288], [3.522, 0.605, 17.615], [6.105, 2.33, 21.923], [5.941, 8.703, 15.737], [1.726, 2.448, 15.972], [9.061, 9.604, 18.298], [1.969, 4.081, 21.645], [2.295, 5.828, 23.463], [4.738, 5.831, 23.399], [11.078, 9.36, 19.901], [7.543, 9.331, 23.45], [5.34, 9.352, 19.713], [6.326, 5.56, 13.852], [9.94, 4.086, 21.44], [4.691, 4.084, 21.442], [9.984, 5.83, 23.404], [10.272, 0.777, 14.648], [1.971, 7.575, 21.644], [7.037, 5.835, 18.076], [6.104, 9.331, 21.927], [9.975, 2.747, 15.637], [5.783, 1.081, 17.454], [7.22, 7.581, 21.633], [2.64, 7.734, 18.531], [0.845, 3.922, 14.266], [5.818, 4.972, 12.73], [8.727, 1.396, 16.558], [2.092, 5.942, 18.351], [7.054, 6.554, 16.173], [6.129, 7.526, 16.395], [5.399, 7.276, 17.572], [1.067, 7.918, 14.87], [6.571, 3.953, 12.178], [8.03, 4.304, 18.887], [4.566, 0.944, 16.762], [6.988, 9.441, 15.23], [8.977, 3.772, 13.998], [7.358, 4.426, 14.799], [4.587, 5.199, 12.223], [10.653, 3.49, 17.506], [10.101, 0.277, 13.331], [0.968, 7.364, 16.11], [8.326, 4.02, 16.394]]}, "run_times": ["melt and quench of 2 cells with the learned potential PET-MAD, 64 runs (164 atoms): 2,203 to 5,410 s each on 4 vCPUs (AMD EPYC, Intel Xeon).", "r²SCAN relaxation, 128 runs (164 atoms): 99 to 746 s each on 16 vCPUs (AMD EPYC, Intel Xeon).", "HSE06 single point, 4 runs (164 atoms): 382 to 985 s each on 16 vCPUs (AMD EPYC, Intel Xeon)."]}